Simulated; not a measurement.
{"material": "amorphous SiO₂/largely crystalline HfO₂ with an oxide layer of 50% In and 50% Mo", "family": "dipole layers between amorphous silica and largely crystalline hafnia", "design": {"dopant": "Mo", "codopant": "In", "share": 50}, "added_cations_1e14_per_cm2": {"In": 3.63, "Mo": 3.63}, "method": "Learned potentials made this structure. NEP89 quenched the two films, and PET-MAD relaxed them, and then, with every mass set to 25 u, melted the middle of the stack at 5000 K, held it at 3200 K for 4.5 ps, cooled it to 1400 K in 9 ps and then to 100 K, and relaxed it. r²SCAN at 500 eV (PAW, Γ point, dipole correction) then relaxed it for up to 12 steps, towards 0.12 eV/Å. Atoms tagged 0 stayed where the potentials put them, and those tagged 2 moved as one body. The undoped stacks' and crystalline oxides' values were calculated beforehand in the DFT code, with the same PAW files. A threshold shift is the vacuum step of a blank, which is the same stack with a layer of HfO₂, less this stack's.", "check_against_measurements": "This method missed its check: for six elements, differences between mean shifts were 0.32 V off, where 0.25 was allowed and predicting no change gives 0.44. That supports a large change's direction, and not its size. The other quantities are unchecked. No measured shift was compared for In. No measured shift was compared for Mo.", "limits": "There is no silicon channel, gate metal or fixed charge, and the layer was put at the interface by hand. The potentials have no explicit long-range electrostatics. PET-MAD's energies favour large dipoles more than r²SCAN's do, so it probably exaggerates differences between layers. The slab's free faces can set its gap. The melt's height is fixed by an assumed volume for each oxide, which the added thickness mostly repeats.", "note": "This is one small glass. Its step scatters from glass to glass by 0.6 to 1.2 V, depending on the layer, so only the mean of many is a prediction. A state's shares are as the DFT code divides it among the atoms, and another division would give other shares.", "zero_of_the_shifts": "The blank only adds HfO₂ to HfO₂, which should shift nothing, yet its vacuum step lies 0.26 ± 0.05 V from that of the stack with no layer, for an unknown cause. So the zero of these shifts is unsure by about that much, and those from the blank were mostly more negative than the measured ones. This layer's mean shift is negative from the blank and positive from the stack with no layer, so the calculation doesn't show which way it moves a threshold.", "threshold_shift_of_all_cells_V": {"mean": -0.236, "standard_error": 0.079, "cells": 126, "mean_from_the_stack_with_no_layer": 0.022}, "r2SCAN": {"vacuum_step_hafnia_less_silica_eV": -1.754, "slab_gap_eV": 2.377, "highest_filled_state_shares": {"O": 0.93, "Si": 0.0, "Hf": 0.04, "In": 0.02, "Mo": 0.01}, "lowest_empty_state_shares": {"O": 0.35, "Si": 0.0, "Hf": 0.05, "In": 0.0, "Mo": 0.6}, "threshold_shift_V": 0.052, "largest_force_left_eV_per_angstrom": 0.096, "dopants": {"In": {"effective_coordination_number": 4.61, "oxygen_bond_angstrom": 2.128, "share_of_its_oxygens_on_Si": 0.11, "share_of_its_oxygens_on_Hf": 0.53}, "Mo": {"effective_coordination_number": 3.82, "oxygen_bond_angstrom": 1.787, "share_of_its_oxygens_on_Si": 0.12, "share_of_its_oxygens_on_Hf": 0.35}}, "Si_O_Si_bridges": 46, "oxygens_on_one_Si": 4, "O_O_bonds": 0}, "structure_from_the_learned_potentials": {"cell_angstrom": [10.5, 10.5, 30.0], "elements": "O O O O O Si Si Si Si O Si Si O O O O O O O O Si Si O O Si Si O O O O Si O O Si Si O O Si O O Si Si Si Si O Si O O O O O O Si Si O O O Si O O O O O Si O O O O O Si O O Hf O Hf Hf Hf Hf O O O O O O O O O O O Hf O O O O O O O O O O O O O O Hf Hf Hf O O O O O Hf Hf Hf O O O O O Hf Hf Hf Hf Hf Hf O Hf O Hf Hf O O O O O Hf Hf O O Hf O O O O O O O In O O O Mo O O O O Mo In O O O O Mo Mo O O In In O", "tags": "01101001111001001110010101100011110000111111101110000111000000000011100122111121112121122122212112121221121221212121121212212222112211112122211211111111111111111111111111", "positions_angstrom": [[1.5, 6.109, 8.686], [9.74, 2.033, 11.987], [9.66, 9.775, 11.838], [9.453, 1.032, 5.36], [0.084, 7.385, 12.35], [4.208, 8.184, 6.365], [9.647, 2.476, 6.154], [9.496, 6.303, 11.766], [0.46, 8.834, 11.588], [3.71, 9.082, 10.492], [7.424, 4.285, 9.64], [3.072, 6.487, 8.553], [7.533, 4.379, 8.056], [9.778, 4.798, 12.297], [8.498, 3.562, 5.741], [2.8, 2.696, 7.679], [2.303, 1.507, 10.004], [1.043, 3.564, 10.864], [5.528, 7.535, 11.665], [9.347, 2.106, 7.718], [7.524, 4.675, 6.469], [9.99, 3.505, 11.321], [7.769, 8.031, 7.798], [3.736, 3.5, 11.09], [6.704, 9.218, 7.828], [0.228, 7.07, 9.083], [7.982, 6.702, 12.241], [3.265, 4.152, 5.594], [8.193, 6.123, 6.085], [9.105, 8.671, 5.558], [2.347, 2.626, 11.213], [5.66, 2.491, 12.691], [8.97, 0.688, 9.873], [6.003, 0.921, 12.575], [9.963, 10.041, 5.871], [0.976, 9.902, 5.352], [5.645, 8.907, 6.643], [2.952, 1.328, 8.543], [5.265, 0.411, 11.252], [2.296, 2.011, 12.67], [6.552, 6.276, 11.578], [3.985, 7.627, 11.146], [8.967, 0.684, 11.495], [5.293, 3.58, 11.543], [9.712, 6.333, 10.126], [2.338, 2.895, 6.122], [7.571, 0.663, 12.302], [3.741, 6.529, 10.008], [6.997, 5.791, 10.094], [3.351, 7.867, 7.718], [0.69, 3.065, 5.99], [9.98, 10.101, 7.493], [4.397, 5.188, 6.233], [4.831, 10.131, 9.935], [5.955, 9.184, 9.264], [5.727, 5.013, 12.2], [5.934, 4.643, 6.03], [2.359, 10.478, 5.967], [3.961, 5.355, 7.801], [3.424, 9.337, 5.545], [2.252, 0.192, 7.599], [2.692, 1.472, 5.372], [4.458, 0.77, 8.807], [8.807, 7.499, 6.691], [10.143, 7.243, 7.555], [4.354, 6.725, 5.618], [0.662, 8.402, 9.984], [8.837, 3.698, 10.186], [6.236, 3.33, 10.222], [9.003, 0.622, 8.275], [7.481, 0.161, 7.845], [1.662, 9.575, 12.316], [4.016, 5.017, 24.22], [5.166, 3.266, 24.644], [8.322, 8.558, 20.546], [2.56, 1.579, 17.115], [0.406, 6.715, 19.246], [0.377, 10.248, 19.283], [10.416, 3.276, 24.648], [1.616, 10.251, 20.95], [8.895, 10.223, 16.62], [9.415, 3.189, 20.729], [2.724, 3.274, 24.595], [1.011, 6.718, 17.184], [5.487, 5.017, 22.831], [9.411, 6.803, 20.739], [9.683, 8.463, 18.811], [5.486, 8.519, 22.828], [10.413, 10.275, 24.643], [5.532, 10.353, 19.277], [7.971, 10.273, 24.594], [8.013, 8.523, 22.637], [5.487, 1.52, 22.826], [4.182, 10.291, 20.821], [2.721, 10.271, 24.591], [2.976, 3.37, 16.506], [1.77, 4.887, 18.95], [2.765, 1.526, 22.636], [1.058, 10.46, 17.287], [2.764, 8.524, 22.631], [6.919, 6.837, 17.554], [5.163, 10.27, 24.641], [5.161, 6.768, 24.643], [5.436, 3.086, 17.464], [5.727, 6.887, 19.119], [1.352, 10.276, 23.118], [3.003, 1.477, 20.532], [8.014, 5.022, 22.639], [10.412, 6.772, 24.644], [4.524, 8.526, 18.97], [7.969, 6.776, 24.594], [7.052, 8.951, 19.005], [6.605, 3.27, 23.119], [8.16, 1.527, 20.522], [1.355, 3.276, 23.12], [4.14, 6.772, 20.777], [6.898, 6.772, 20.801], [8.016, 1.525, 22.638], [6.848, 10.326, 21.014], [7.973, 3.273, 24.595], [3.104, 5.016, 20.486], [4.014, 8.519, 24.217], [9.264, 8.522, 24.222], [8.339, 4.991, 20.542], [6.601, 6.769, 23.119], [9.267, 5.022, 24.223], [2.72, 6.774, 24.587], [4.019, 1.519, 24.219], [1.627, 6.714, 20.906], [0.344, 3.267, 19.29], [6.602, 10.271, 23.118], [0.236, 8.524, 22.832], [6.911, 3.332, 21.023], [9.543, 1.428, 18.758], [0.191, 1.166, 15.005], [7.116, 4.647, 18.914], [9.268, 1.525, 24.223], [3.115, 8.486, 20.549], [0.237, 1.528, 22.832], [2.765, 5.019, 22.634], [1.35, 6.773, 23.115], [9.39, 10.289, 20.715], [1.689, 3.294, 20.983], [0.235, 5.024, 22.83], [1.608, 8.372, 14.778], [4.23, 3.148, 20.333], [1.559, 1.57, 19.145], [5.752, 0.153, 17.033], [7.976, 8.488, 17.151], [0.529, 2.837, 17.181], [3.577, 6.46, 14.924], [4.635, 5.149, 18.995], [9.73, 1.344, 16.509], [8.466, 2.38, 16.139], [3.141, 0.505, 15.503], [2.95, 7.163, 12.322], [6.608, 1.654, 19.197], [2.217, 6.85, 14.011], [1.973, 8.595, 16.845], [9.754, 5.022, 18.988], [6.606, 8.764, 15.405], [5.415, 0.163, 13.899], [3.886, 1.025, 18.603], [5.221, 9.814, 15.6], [5.75, 3.474, 19.052], [1.754, 8.531, 19.012], [1.185, 5.484, 14.482], [1.85, 0.438, 13.829], [1.62, 4.818, 16.573], [4.016, 8.668, 16.222]]}, "structure_after_r2SCAN": {"cell_angstrom": [10.5, 10.5, 30.0], "elements": "O O O O O Si Si Si Si O Si Si O O O O O O O O Si Si O O Si Si O O O O Si O O Si Si O O Si O O Si Si Si Si O Si O O O O O O Si Si O O O Si O O O O O Si O O O O O Si O O Hf O Hf Hf Hf Hf O O O O O O O O O O O Hf O O O O O O O O O O O O O O Hf Hf Hf O O O O O Hf Hf Hf O O O O O Hf Hf Hf Hf Hf Hf O Hf O Hf Hf O O O O O Hf Hf O O Hf O O O O O O O In O O O Mo O O O O Mo In O O O O Mo Mo O O In In O", "tags": "01101001111001001110010101100011110000111111101110000111000000000011100122111121112121122122212112121221121221212121121212212222112211112122211211111111111111111111111111", "positions_angstrom": [[1.5, 6.109, 8.686], [9.89, 2.066, 11.915], [9.734, 9.804, 11.834], [9.453, 1.032, 5.36], [0.175, 7.423, 12.32], [4.208, 8.184, 6.365], [9.647, 2.476, 6.154], [9.567, 6.34, 11.764], [0.525, 8.869, 11.532], [3.781, 9.131, 10.543], [7.525, 4.3, 9.64], [3.072, 6.487, 8.553], [7.533, 4.379, 8.056], [9.84, 4.828, 12.275], [8.498, 3.562, 5.741], [2.8, 2.696, 7.679], [2.325, 1.543, 10.007], [1.17, 3.655, 10.884], [5.62, 7.559, 11.62], [9.347, 2.106, 7.718], [7.524, 4.675, 6.469], [10.105, 3.555, 11.286], [7.769, 8.031, 7.798], [3.845, 3.545, 11.028], [6.704, 9.218, 7.828], [0.245, 7.091, 9.066], [8.06, 6.737, 12.258], [3.265, 4.152, 5.594], [8.193, 6.123, 6.085], [9.105, 8.671, 5.558], [2.456, 2.679, 11.191], [5.718, 2.531, 12.69], [9.002, 0.684, 9.866], [6.129, 0.991, 12.491], [9.963, 10.041, 5.871], [0.976, 9.902, 5.352], [5.645, 8.907, 6.643], [2.952, 1.328, 8.543], [5.428, 0.481, 11.16], [2.477, 2.058, 12.646], [6.643, 6.303, 11.576], [4.074, 7.653, 11.125], [9.08, 0.728, 11.477], [5.381, 3.62, 11.536], [9.742, 6.374, 10.128], [2.338, 2.895, 6.122], [7.704, 0.774, 12.31], [3.759, 6.566, 10.0], [7.095, 5.802, 10.104], [3.351, 7.867, 7.718], [0.69, 3.065, 5.99], [9.98, 10.101, 7.493], [4.397, 5.188, 6.233], [4.884, 10.154, 9.92], [5.963, 9.162, 9.256], [5.8, 5.054, 12.198], [5.934, 4.643, 6.03], [2.359, 10.478, 5.967], [3.961, 5.355, 7.801], [3.424, 9.337, 5.545], [2.252, 0.192, 7.599], [2.692, 1.472, 5.372], [4.458, 0.77, 8.807], [8.807, 7.499, 6.691], [10.143, 7.243, 7.555], [4.354, 6.725, 5.618], [0.693, 8.432, 9.933], [8.968, 3.74, 10.132], [6.37, 3.337, 10.261], [9.003, 0.622, 8.275], [7.481, 0.161, 7.845], [1.757, 9.607, 12.194], [4.521, 5.165, 23.978], [5.671, 3.414, 24.403], [8.785, 8.701, 20.3], [2.936, 1.68, 16.923], [0.88, 6.87, 18.997], [0.826, 10.392, 19.096], [10.921, 3.424, 24.407], [2.111, 10.392, 20.728], [9.194, 10.436, 16.439], [9.886, 3.345, 20.515], [3.229, 3.422, 24.354], [1.501, 6.875, 16.984], [5.992, 5.165, 22.589], [9.892, 6.955, 20.504], [10.16, 8.611, 18.59], [5.991, 8.667, 22.586], [10.918, 10.423, 24.402], [5.998, 10.48, 19.018], [8.476, 10.421, 24.352], [8.518, 8.671, 22.395], [5.992, 1.668, 22.584], [4.67, 10.432, 20.58], [3.227, 10.418, 24.349], [3.395, 3.417, 16.228], [2.252, 5.006, 18.695], [3.271, 1.674, 22.394], [1.359, 10.625, 17.103], [3.269, 8.672, 22.39], [7.367, 6.989, 17.306], [5.668, 10.417, 24.399], [5.666, 6.915, 24.401], [5.916, 3.254, 17.212], [6.193, 6.983, 18.87], [1.857, 10.424, 22.876], [3.488, 1.612, 20.295], [8.52, 5.17, 22.397], [10.917, 6.92, 24.403], [5.008, 8.647, 18.737], [8.475, 6.924, 24.352], [7.544, 9.12, 18.744], [7.11, 3.418, 22.877], [8.624, 1.673, 20.285], [1.86, 3.424, 22.878], [4.626, 6.908, 20.546], [7.378, 6.928, 20.554], [8.521, 1.673, 22.396], [7.328, 10.47, 20.766], [8.478, 3.421, 24.354], [3.586, 5.157, 20.239], [4.519, 8.666, 23.975], [9.77, 8.67, 23.98], [8.819, 5.148, 20.302], [7.106, 6.917, 22.878], [9.773, 5.17, 23.981], [3.225, 6.922, 24.345], [4.524, 1.667, 23.978], [2.119, 6.86, 20.646], [0.809, 3.414, 19.081], [7.108, 10.419, 22.877], [0.741, 8.672, 22.59], [7.389, 3.472, 20.774], [9.971, 1.582, 18.584], [0.473, 1.307, 14.818], [7.557, 4.834, 18.693], [9.773, 1.673, 23.981], [3.608, 8.627, 20.306], [0.743, 1.676, 22.59], [3.27, 5.167, 22.392], [1.855, 6.921, 22.874], [9.862, 10.425, 20.518], [2.182, 3.449, 20.747], [0.741, 5.171, 22.588], [1.748, 8.482, 14.65], [4.715, 3.286, 20.079], [2.01, 1.704, 18.943], [6.106, 0.143, 16.802], [8.454, 8.611, 16.896], [0.972, 2.95, 16.996], [3.558, 6.36, 14.961], [5.074, 5.281, 18.742], [10.086, 1.524, 16.351], [8.864, 2.625, 16.034], [3.356, 0.376, 15.429], [3.09, 7.181, 12.345], [7.05, 1.801, 18.959], [2.265, 6.883, 13.97], [2.427, 8.828, 16.613], [10.229, 5.17, 18.766], [7.084, 8.815, 15.13], [5.544, 0.145, 13.757], [4.325, 1.158, 18.367], [5.633, 9.737, 15.387], [6.227, 3.605, 18.807], [2.243, 8.716, 18.769], [1.171, 5.569, 14.342], [2.072, 0.414, 13.722], [2.133, 4.96, 16.387], [4.449, 8.547, 15.944]]}, "run_times": ["melt and quench of 2 cells with the learned potential PET-MAD, 64 runs (170 atoms): 1,964 to 9,350 s each on 4 vCPUs (AMD EPYC, Intel Xeon).", "r²SCAN relaxation, 128 runs (170 atoms): 116 to 1,309 s each on 16 vCPUs (AMD EPYC, Intel Xeon).", "HSE06 single point, 4 runs (170 atoms): 805 to 995 s each on 16 vCPUs (Intel Xeon)."]}